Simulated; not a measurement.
{"formula": "FeIr3Al4", "space_group": "P4/mmm", "property": "orbital make-up of the electronic states", "method": {"name": "r²SCAN, with Löwdin's projections of the states", "program": "our DFT code", "known_error": "In our tests on 61 crystals, our DFT code and VASP agreed within 0.05 eV on a centre and 1 point on a share nine times in ten, but another choice of orbitals often changes a share by 10 to 60% of itself, and typically moves a centre by 0.1 eV, or by 0.3 for an early metal's d and 0.7 for a metal's p."}, "notes": ["Our DFT code projects the states on free atoms' orbitals, made orthogonal by Löwdin's method, and our own script averages over energy, so counts and shares are approximate.", "A shell's centre is the mean energy of the middle 80% of its filled states, over all its element's atoms, and its marks are the means around their 10% and 90% points. Its count includes its share of the bonds, so a formally empty shell has one too.", "Energies are from the Fermi level, and states are counted down to −12 eV, or −17 for Al 3p. A shell may have gaps between its marks, so its centre is a mean and needn't be a level. Weight in a distant band can pull a mark far out, and the centre too.", "Densities of states are of both spins, and are converged to about 5%, except beside narrow peaks and in dips. Those at the Fermi level are averaged over about 0.1 eV, so beside a steep edge they take in its tail.", "The rest of the states lies in shells that aren't named, such as most elements' outer s, or in no orbital, as between the atoms. Most metals' empty p shells aren't projected on, so their neighbours' counts and shares take in part of that weight.", "These states are calculated without spin–orbit coupling, which would split Ir 5d.", "The remaining notes are on the crystal's structure and ground state.", "r²SCAN puts the magnetic metals Cr, Fe and Co too low in energy beside many of their compounds, so one that has been made can seem unstable, most of all where that element is among its competing phases."], "caution": "The crystal's structure or ground state is in some doubt; see the notes after the results.", "values": {"filled_shells": {"Fe 3d": {"electrons_per_atom": 7.2, "centre_eV": -1.18, "lower_mark_eV": -3.4, "upper_mark_eV": -0.3}, "Ir 5d": {"electrons_per_atom": 8.2, "centre_eV": -3.6, "lower_mark_eV": -6.3, "upper_mark_eV": -1.6}, "Al 3p": {"electrons_per_atom": 2.2, "centre_eV": -4.79, "lower_mark_eV": -8.7, "upper_mark_eV": -1.5}}, "states_at_the_fermi_level_per_eV_per_atom": 0.21, "mean_states_per_eV_per_atom_in_ranges_from_the_fermi_level": {"−1.5 to 0 eV": 0.7, "−0.3 to 0 eV": 0.35, "0 to 0.3 eV": 0.15, "0 to 1.5 eV": 0.3}, "shares_at_the_fermi_level_percent": {"Fe 3d": 46, "Ir 5d": 24, "Al 3p": 18, "the rest": 12}, "states_at_the_fermi_level_per_eV_per_atom_of_its_element": {"Fe 3d": 0.77, "Ir 5d": 0.13, "Al 3p": 0.075}}, "structure": {"cell": {"a": 2.953, "c": 11.839}, "sites": [["Fe", "1a", 0, 0, 0], ["Ir", "1b", 0, 0, 0.5], ["Ir", "2g", 0, 0, 0.2446], ["Al", "2h", 0.5, 0.5, 0.112], ["Al", "2h", 0.5, 0.5, 0.3709]], "relaxed_in": "r²SCAN", "starting_structure": "a calculated one from the Alexandria database"}, "ground_state": {"method": "r²SCAN", "program": "our DFT code", "energy_above_hull_meV_per_atom": 26, "magnetic_order": "none"}, "notes_on_the_results": {"notes": ["Within 1.5 eV of the Fermi level the density of states, per eV and atom and averaged over about 0.1 eV, is highest (1.13) at the lower end of that range. Within 1.5 eV of the Fermi level it is lowest (0.095) at +0.60 eV.", "The remaining notes are on the crystal's structure and ground state.", "Another structure of this formula, one built by analogy with a form of RhIr₃Al₄, in space group I4/mmm, lies 18 meV per atom below the crystal."]}, "run_times": {"this_property": ["Our DFT code, r²SCAN single point with density of states (8 atoms, 432 k-points, 2,904-point k-mesh for the density of states): 13 s on 16 vCPUs (AMD EPYC)."]}}